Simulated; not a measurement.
{"formula": "K3B6O10Br", "space_group": "R3m", "property": "the gap in a hybrid made for molecules, with unscreened exchange at long range", "method": {"name": "a long-range corrected hybrid, starting from the crystal as relaxed in r²SCAN", "program": "dft", "settings": {"hybrid": "LC-wPBE"}, "run_in": "LC-ωPBE", "as_run": ["The DFT code calculated the crystal as relaxed in r²SCAN, with no atom moved, in LC-ωPBE, which has no exact exchange at short range and 100% at long range, on PBE."], "in_general": "CAM-B3LYP (Yanai et al., 2004) and LC-ωPBE (Vydrov and Scuseria, 2006) lack a crystal's screening. Spin–orbit coupling and zero-point motion are left out. Allowing for those, in our tests CAM-B3LYP's gaps were 1 to 3 eV too wide in semiconductors and main-group oxides, and LC-ωPBE's 4 to 5, reaching 5 and 7 with partly filled d shells. CAM-B3LYP was within about 1 eV in alkali halides and alkaline-earth fluorides. The DFT code gives the levels and the moments. Our own scripts find the band edges, taking levels between the k-mesh's points from a like hybrid of shorter range."}, "notes": ["The DFT code calculated the crystal as relaxed in r²SCAN, with no atom moved, in LC-ωPBE, which has no exact exchange at short range and 100% at long range, on PBE."], "structure": {"cell": {"a": 10.114, "c": 8.859}, "sites": [["K", "9b", 0.1527, 0.8473, 0], ["B", "9b", 0.1501, 0.8499, 0.5538], ["B", "9b", 0.2461, 0.7539, 0.3359], ["O", "3a", 0, 0, 0.6624], ["O", "9b", 0.2222, 0.7778, 0.4928], ["O", "18c", 0.1002, 0.4328, 0.2572], ["Br", "3a", 0, 0, 0.2205]], "relaxed_in": "r²SCAN", "starting_structure": "a measured one from the Crystallography Open Database"}, "values": {"band_gap_by_LC-ωPBE_in_eV": 12.11}, "notes_on_the_results": {"notes": ["Band gap (LC-ωPBE): 12.11 eV, direct, at Γ. r²SCAN's own gap is 5.93 eV, and direct."]}, "run_times": {"this_calculation": ["LC-ωPBE single point (20 atoms, 3×3×3 k-mesh): 15 s on 16 vCPUs (AMD EPYC).", "The DFT code, double-range-separated hybrid single point with band energies (20 atoms, 3×3×3 k-mesh, bands at 3 k-points): 34 s on 16 vCPUs (AMD EPYC).", "Together these used 13 vCPU-minutes."]}}